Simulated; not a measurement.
{"material": "amorphous SiO₂/largely crystalline HfO₂ with an oxide layer of 75% Sr and 25% Nd", "family": "dipole layers between amorphous silica and largely crystalline hafnia", "design": {"dopant": "Nd", "codopant": "Sr", "share": 75}, "added_cations_1e14_per_cm2": {"Nd": 1.81, "Sr": 5.44}, "method": "Learned potentials made this structure. NEP89 quenched the two films, and PET-MAD relaxed them, and then, with every mass set to 25 u, melted the middle of the stack at 5000 K, held it at 3200 K for 4.5 ps, cooled it to 1400 K in 9 ps and then to 100 K, and relaxed it. r²SCAN in our DFT code at 500 eV (PAW, Γ point, dipole correction) then relaxed it for up to 12 steps, towards 0.12 eV/Å. Atoms tagged 0 stayed where the potentials put them, and those tagged 2 moved as one body. The undoped stacks' and crystalline oxides' values were calculated beforehand in our DFT code, with the same PAW files. A threshold shift is the vacuum step of a blank, which is the same stack with a layer of HfO₂, less this stack's. The learned potential is poor for open 4f shells, so it melted La in place of Nd, and only the DFT relaxation tells the two apart. There Nd is trivalent, with its 4f electrons held in the core, so their levels are left out of the gap.", "check_against_measurements": "This method missed its check: for six elements, differences between mean shifts were 0.32 V off, where 0.25 was allowed and predicting no change gives 0.44. That supports a large change's direction, and not its size. The other quantities are unchecked. No measured shift was compared for Nd. Measured with Sr alone, in other stacks: the most negative of five caps of unknown dose (Kirsch et al., Applied Physics Letters, 2008), whose shifts were 0.25 to 0.6 V in size (Sivasubramani et al., VLSI Symposium 2007).", "limits": "There is no silicon channel, gate metal or fixed charge, and the layer was put at the interface by hand. The potentials have no explicit long-range electrostatics. PET-MAD's energies favour large dipoles more than r²SCAN's do, so it probably exaggerates differences between layers. The slab's free faces can set its gap. The melt's height is fixed by an assumed volume for each oxide, which the added thickness mostly repeats.", "note": "This is one small glass. Its step scatters from glass to glass by 0.6 to 1.2 V, depending on the layer, so only the mean of many is a prediction. A state's shares are as our DFT code divides it among the atoms, and another division would give other shares.", "caution": "Some of these results are doubtful; see the notes after them.", "zero_of_the_shifts": "The blank only adds HfO₂ to HfO₂, which should shift nothing, yet its vacuum step lies 0.26 ± 0.05 V from that of the stack with no layer, for an unknown cause. So the zero of these shifts is unsure by about that much, and those from the blank were mostly more negative than the measured ones.", "threshold_shift_of_all_cells_V": {"mean": -0.955, "standard_error": 0.083, "cells": 128, "mean_from_the_stack_with_no_layer": -0.69}, "r2SCAN": {"vacuum_step_hafnia_less_silica_eV": 1.072, "slab_gap_eV": 3.156, "highest_filled_state_shares": {"O": 0.95, "Si": 0.0, "Hf": 0.04, "Sr": 0.0, "Nd": 0.0}, "lowest_empty_state_shares": {"O": 0.66, "Si": 0.32, "Hf": 0.0, "Sr": 0.02, "Nd": 0.0}, "threshold_shift_V": -2.49, "largest_force_left_eV_per_angstrom": 0.1, "dopants": {"Nd": {"effective_coordination_number": 6.71, "oxygen_bond_angstrom": 2.42, "share_of_its_oxygens_on_Si": 0.46, "share_of_its_oxygens_on_Hf": 0.62}, "Sr": {"effective_coordination_number": 5.11, "oxygen_bond_angstrom": 2.495, "share_of_its_oxygens_on_Si": 0.59, "share_of_its_oxygens_on_Hf": 0.5}}, "Si_O_Si_bridges": 42, "oxygens_on_one_Si": 12, "O_O_bonds": 0}, "structure_from_the_learned_potentials": {"cell_angstrom": [10.5, 10.5, 29.0], "elements": "O O O O O O Si O O O O O Si Si O O Si O O Si O O Si Si O O O Si O Si Si O O O O O Si O O O Si O O Si Si Si O Si Si Si Si Si O O Si Si O O O O O Si O O Si O O O O O O O Hf O Hf Hf O Hf Hf Hf O Hf O O O O O O O Hf Hf O Hf Hf O O O O Hf O O O Hf O O O O Hf O O O O O Hf O O O Hf Hf Hf O Hf O O O Hf Hf O O O O O O O O O O Hf Hf O O O Hf O Sr Nd Nd Sr Sr O O O Sr O O O O O Sr O Sr", "tags": "11011101000011110100001111110101011001101010001011111001111110011000000121112121222212212121211121221121211211122111211112222122112212222121112211111111111111111", "positions_angstrom": [[7.734, 5.652, 12.369], [3.77, 0.36, 10.737], [5.738, 10.232, 6.267], [2.014, 5.217, 16.578], [1.001, 4.4, 14.068], [4.756, 1.607, 12.894], [6.43, 6.566, 7.495], [1.298, 5.099, 11.48], [1.25, 0.537, 7.38], [0.655, 1.933, 5.259], [3.642, 8.702, 6.705], [6.142, 5.999, 9.017], [7.279, 4.102, 12.458], [4.924, 6.521, 10.038], [10.053, 1.294, 9.086], [5.356, 9.897, 15.138], [0.728, 7.141, 7.896], [2.251, 1.937, 9.394], [9.621, 7.134, 5.349], [8.644, 1.46, 8.234], [10.139, 5.967, 7.653], [3.02, 0.403, 5.587], [4.504, 3.043, 13.614], [9.013, 1.291, 15.649], [5.172, 9.549, 12.605], [8.851, 10.163, 15.719], [2.132, 7.569, 11.924], [1.593, 3.974, 12.666], [0.461, 9.756, 5.154], [7.16, 7.221, 12.198], [0.999, 1.764, 8.416], [3.578, 5.725, 10.595], [2.16, 6.698, 7.244], [1.13, 7.085, 9.554], [4.332, 2.856, 15.185], [4.944, 6.432, 6.78], [1.363, 0.512, 5.763], [7.621, 2.351, 9.097], [9.275, 0.837, 12.217], [7.773, 0.113, 8.008], [3.745, 1.298, 9.414], [8.379, 9.39, 5.837], [8.651, 3.356, 12.924], [7.14, 9.61, 6.894], [4.124, 10.233, 6.644], [3.674, 7.267, 7.416], [6.349, 0.875, 11.027], [10.28, 2.947, 6.244], [2.064, 6.368, 10.813], [1.775, 8.193, 13.424], [4.442, 9.106, 14.077], [6.417, 2.283, 10.157], [0.716, 2.645, 12.224], [0.056, 8.493, 7.3], [9.87, 8.713, 5.848], [4.96, 0.443, 11.822], [3.214, 3.668, 12.818], [2.86, 9.408, 13.72], [6.678, 3.569, 11.067], [0.255, 8.7, 13.364], [2.016, 0.444, 16.717], [9.252, 5.818, 6.297], [8.962, 2.128, 6.782], [5.724, 7.041, 11.344], [9.822, 2.143, 12.939], [9.746, 4.379, 5.653], [3.961, 7.389, 9.011], [6.796, 8.162, 7.558], [7.65, 5.815, 6.702], [4.055, 0.388, 8.138], [0.745, 3.134, 7.56], [4.921, 2.416, 9.509], [5.064, 6.769, 22.316], [9.476, 1.798, 17.116], [8.461, 0.433, 18.433], [10.284, 3.181, 19.768], [5.063, 2.885, 23.789], [7.034, 8.334, 19.732], [3.314, 4.181, 23.419], [1.998, 0.471, 18.683], [1.564, 2.886, 23.791], [6.815, 9.432, 23.417], [10.314, 0.403, 22.031], [6.814, 2.932, 21.835], [6.92, 9.607, 18.095], [5.066, 8.138, 23.787], [5.064, 0.078, 23.841], [5.062, 5.534, 16.439], [3.312, 2.931, 21.834], [3.3, 6.69, 16.204], [3.314, 9.432, 23.417], [8.574, 6.993, 20.175], [6.812, 4.182, 23.419], [1.33, 5.743, 18.421], [8.607, 9.555, 20.028], [4.565, 7.672, 17.609], [3.314, 0.404, 22.027], [6.842, 4.458, 18.162], [8.562, 6.768, 22.317], [10.317, 8.182, 21.83], [10.133, 7.075, 18.13], [8.632, 1.717, 20.056], [10.314, 9.429, 23.418], [2.132, 7.658, 17.658], [3.315, 5.654, 22.03], [7.61, 1.83, 15.058], [5.236, 4.414, 20.008], [1.564, 6.768, 22.315], [1.276, 1.713, 20.135], [1.806, 7.237, 14.738], [8.569, 4.271, 19.949], [8.564, 8.137, 23.788], [8.564, 0.078, 23.846], [6.772, 3.014, 19.706], [10.29, 4.383, 18.058], [5.13, 7.306, 20.115], [10.315, 2.929, 21.837], [10.37, 8.46, 19.711], [8.633, 5.626, 18.35], [3.431, 3.467, 19.818], [1.643, 9.39, 19.972], [5.065, 1.518, 22.316], [3.315, 8.181, 21.832], [1.564, 5.327, 23.842], [5.064, 5.328, 23.844], [5.304, 5.837, 18.512], [1.564, 1.518, 22.318], [8.565, 2.887, 23.792], [3.766, 9.989, 18.905], [3.359, 5.448, 18.791], [8.56, 5.328, 23.845], [6.812, 5.654, 22.029], [1.483, 6.961, 20.153], [6.818, 8.182, 21.831], [1.564, 8.136, 23.786], [6.816, 0.406, 22.029], [1.565, 0.077, 23.844], [3.241, 8.156, 19.422], [10.313, 4.182, 23.421], [5.067, 1.92, 20.229], [3.121, 2.332, 18.244], [7.05, 6.989, 18.222], [8.566, 1.519, 22.32], [10.312, 5.654, 22.031], [7.566, 10.164, 13.508], [6.55, 7.829, 16.079], [6.67, 3.74, 15.998], [1.828, 2.844, 15.991], [4.919, 0.691, 17.204], [7.101, 7.698, 13.759], [10.16, 1.814, 14.537], [5.972, 3.904, 13.468], [0.586, 9.177, 16.144], [8.272, 5.638, 16.215], [8.152, 8.235, 11.469], [6.9, 1.854, 18.031], [1.486, 4.268, 19.943], [4.46, 7.584, 14.639], [9.905, 6.038, 14.441], [10.388, 10.054, 18.33], [10.135, 9.38, 11.123]]}, "structure_after_r2SCAN": {"cell_angstrom": [10.5, 10.5, 29.0], "elements": "O O O O O O Si O O O O O Si Si O O Si O O Si O O Si Si O O O Si O Si Si O O O O O Si O O O Si O O Si Si Si O Si Si Si Si Si O O Si Si O O O O O Si O O Si O O O O O O O Hf O Hf Hf O Hf Hf Hf O Hf O O O O O O O Hf Hf O Hf Hf O O O O Hf O O O Hf O O O O Hf O O O O O Hf O O O Hf Hf Hf O Hf O O O Hf Hf O O O O O O O O O O Hf Hf O O O Hf O Sr Nd Nd Sr Sr O O O Sr O O O O O Sr O Sr", "tags": "11011101000011110100001111110101011001101010001011111001111110011000000121112121222212212121211121221121211211122111211112222122112212222121112211111111111111111", "positions_angstrom": [[7.54, 5.79, 12.314], [3.714, 0.45, 10.703], [5.738, 10.232, 6.267], [1.412, 5.335, 16.35], [1.138, 4.444, 13.874], [4.937, 1.598, 12.812], [6.43, 6.566, 7.495], [1.251, 4.946, 11.228], [1.25, 0.537, 7.38], [0.655, 1.933, 5.259], [3.642, 8.702, 6.705], [6.142, 5.999, 9.017], [7.187, 4.238, 12.452], [4.887, 6.514, 10.035], [10.053, 1.284, 9.085], [5.065, 9.862, 15.02], [0.728, 7.141, 7.896], [2.267, 2.007, 9.339], [9.621, 7.134, 5.349], [8.644, 1.46, 8.234], [10.139, 5.967, 7.653], [3.02, 0.403, 5.587], [4.43, 3.022, 13.418], [8.839, 1.673, 15.747], [5.048, 9.532, 12.488], [8.531, 10.566, 15.876], [1.95, 7.442, 11.923], [1.545, 3.895, 12.462], [0.461, 9.756, 5.154], [7.022, 7.366, 12.17], [0.999, 1.764, 8.416], [3.536, 5.713, 10.561], [2.16, 6.698, 7.244], [1.12, 7.069, 9.51], [4.142, 2.839, 14.975], [4.944, 6.432, 6.78], [1.363, 0.512, 5.763], [7.637, 2.38, 9.069], [8.911, 1.048, 12.381], [7.773, 0.113, 8.008], [3.757, 1.364, 9.376], [8.379, 9.39, 5.837], [8.623, 3.64, 12.962], [7.14, 9.61, 6.894], [4.124, 10.233, 6.644], [3.674, 7.267, 7.416], [6.316, 0.823, 10.852], [10.28, 2.947, 6.244], [1.993, 6.312, 10.763], [1.508, 8.322, 13.253], [4.208, 9.09, 13.898], [6.422, 2.3, 10.125], [0.542, 2.604, 12.193], [0.056, 8.493, 7.3], [9.87, 8.713, 5.848], [4.958, 0.428, 11.713], [3.154, 3.455, 12.502], [2.676, 9.473, 13.492], [6.701, 3.545, 11.076], [0.105, 9.047, 13.106], [1.606, 0.464, 16.511], [9.252, 5.818, 6.297], [8.962, 2.128, 6.782], [5.587, 7.127, 11.327], [9.636, 2.313, 13.005], [9.746, 4.379, 5.653], [3.961, 7.389, 9.011], [6.796, 8.162, 7.558], [7.65, 5.815, 6.702], [4.055, 0.388, 8.138], [0.745, 3.134, 7.56], [4.938, 2.477, 9.439], [4.518, 6.843, 22.089], [9.231, 2.09, 17.277], [7.978, 0.463, 18.203], [9.718, 3.192, 19.426], [4.517, 2.959, 23.562], [6.486, 8.426, 19.52], [2.768, 4.255, 23.192], [1.481, 0.532, 18.489], [1.018, 2.959, 23.564], [6.269, 9.506, 23.19], [9.768, 0.476, 21.804], [6.268, 3.005, 21.608], [6.429, 9.656, 17.851], [4.52, 8.211, 23.56], [4.518, 0.151, 23.614], [4.554, 5.582, 16.271], [2.766, 3.004, 21.607], [2.816, 6.771, 16.049], [2.768, 9.505, 23.19], [8.038, 7.088, 19.957], [6.266, 4.255, 23.192], [0.779, 5.838, 18.239], [8.077, 9.635, 19.791], [4.048, 7.74, 17.41], [2.768, 0.477, 21.8], [6.298, 4.542, 18.065], [8.016, 6.841, 22.09], [9.771, 8.256, 21.603], [9.59, 7.197, 17.9], [8.057, 1.772, 19.846], [9.768, 9.503, 23.191], [1.616, 7.738, 17.483], [2.769, 5.728, 21.803], [7.52, 2.227, 15.018], [4.652, 4.458, 19.85], [1.017, 6.841, 22.088], [0.795, 1.81, 19.908], [1.387, 7.431, 14.617], [8.08, 4.33, 19.749], [8.018, 8.21, 23.561], [8.017, 0.152, 23.619], [6.223, 3.043, 19.51], [9.72, 4.57, 17.791], [4.58, 7.366, 19.917], [9.769, 3.003, 21.61], [9.853, 8.551, 19.514], [8.076, 5.732, 18.236], [2.849, 3.526, 19.61], [1.119, 9.477, 19.807], [4.519, 1.592, 22.089], [2.769, 8.254, 21.605], [1.018, 5.401, 23.615], [4.517, 5.401, 23.616], [4.747, 5.887, 18.378], [1.018, 1.591, 22.092], [8.019, 2.96, 23.565], [3.247, 10.053, 18.763], [2.804, 5.462, 18.518], [8.014, 5.401, 23.618], [6.266, 5.727, 21.802], [0.943, 7.04, 19.939], [6.271, 8.256, 21.604], [1.017, 8.21, 23.559], [6.27, 0.479, 21.802], [1.019, 0.15, 23.617], [2.703, 8.244, 19.27], [9.767, 4.255, 23.194], [4.555, 1.944, 19.972], [2.644, 2.38, 18.025], [6.482, 7.047, 18.068], [8.02, 1.592, 22.093], [9.766, 5.727, 21.804], [7.242, 10.412, 13.756], [6.045, 7.64, 15.888], [6.178, 3.805, 15.957], [1.774, 2.865, 15.792], [4.482, 0.604, 17.083], [6.902, 7.893, 13.7], [10.026, 2.088, 14.63], [5.817, 4.003, 13.381], [0.136, 9.253, 15.948], [7.66, 5.702, 16.067], [7.96, 8.336, 11.339], [6.446, 1.95, 17.741], [0.899, 4.326, 19.673], [4.11, 7.563, 14.449], [9.89, 5.643, 14.906], [9.924, 10.141, 18.154], [9.741, 9.723, 11.063]]}, "notes_on_the_results": {"known_limit": "Where our DFT code holds a lanthanide's 4f shell in the core, it uses pslibrary's PAW files with an added f projector. That projector was set by agreement with VASP, so a repeat in VASP isn't wholly independent. "}, "run_times": ["melt and quench of 2 cells with the learned potential PET-MAD, 64 runs (161 atoms): 1,930 to 5,712 s each on 4 vCPUs (AMD EPYC, Intel Xeon).", "r²SCAN relaxation in our DFT code, 128 runs (161 atoms): 146 to 1,354 s each on 16 vCPUs (AMD EPYC, Intel Xeon).", "HSE06 single point in our DFT code, 4 runs (161 atoms): 535 to 1,103 s each on 16 vCPUs (AMD EPYC, Intel Xeon)."]}